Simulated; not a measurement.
{"formula": "Sc6Ga2Al", "space_group": "P-62m", "property": "orbital make-up of the electronic states", "method": {"name": "r²SCAN, with Löwdin's projections of the states", "program": "our DFT code", "known_error": "In our tests on 61 crystals, our DFT code and VASP agreed within 0.05 eV on a centre and 1 point on a share nine times in ten, but another choice of orbitals often changes a share by 10 to 60% of itself, and typically moves a centre by 0.1 eV, or by 0.3 for an early metal's d and 0.7 for a metal's p."}, "notes": ["Our DFT code projects the states on free atoms' orbitals, made orthogonal by Löwdin's method, and our own script averages over energy, so counts and shares are approximate.", "A shell's centre is the mean energy of the middle 80% of its filled states, over all its element's atoms, and its marks are the means around their 10% and 90% points. Its count includes its share of the bonds, so a formally empty shell has one too.", "Energies are from the Fermi level, and states are counted down to −17 eV. A shell may have gaps between its marks, so its centre is a mean and needn't be a level. Weight in a distant band can pull a mark far out, and the centre too.", "Densities of states are of both spins, and are converged to about 5%, except beside narrow peaks and in dips. Those at the Fermi level are averaged over about 0.1 eV, so beside a steep edge they take in its tail.", "The rest of the states lies in shells that aren't named, such as most elements' outer s, or in no orbital, as between the atoms. Most metals' empty p shells aren't projected on, so their neighbours' counts and shares take in part of that weight.", "The d shell of Sc is wide enough to take in part of the neighbours' states, so its weight in the filled states and at the Fermi level can be too high.", "The remaining notes are on the crystal's structure and ground state.", "r²SCAN can give a metal moments that are too large, or that the real one lacks, and can choose the wrong order."], "values": {"filled_shells": {"Sc 3d": {"electrons_per_atom": 1.8, "centre_eV": -1.23, "lower_mark_eV": -3.8, "upper_mark_eV": -0.2}, "Ga 4s": {"electrons_per_atom": 1.3, "centre_eV": -6.3, "lower_mark_eV": -7.4, "upper_mark_eV": -3.9}, "Ga 4p": {"electrons_per_atom": 2.7, "centre_eV": -1.84, "lower_mark_eV": -3.8, "upper_mark_eV": -0.8}, "Al 3p": {"electrons_per_atom": 2.8, "centre_eV": -1.87, "lower_mark_eV": -3.8, "upper_mark_eV": -0.7}}, "states_at_the_fermi_level_per_eV_per_atom": 0.51, "mean_states_per_eV_per_atom_in_ranges_from_the_fermi_level": {"−1.5 to 0 eV": 0.91, "−0.3 to 0 eV": 0.62, "0 to 0.3 eV": 0.85, "0 to 1.5 eV": 1.04}, "shares_at_the_fermi_level_percent": {"Sc 3d": 83, "Ga 4p": 6, "Al 3p": 4, "the rest": 7}, "states_at_the_fermi_level_per_eV_per_atom_of_its_element": {"Sc 3d": 0.64, "Ga 4s": 0.009, "Ga 4p": 0.14, "Al 3p": 0.17}}, "structure": {"cell": {"a": 7.923, "c": 3.521}, "sites": [["Sc", "3f", 0.2828, 0, 0], ["Sc", "3g", 0.6127, 0, 0.5], ["Ga", "2c", "1/3", "2/3", 0], ["Al", "1b", 0, 0, 0.5]], "relaxed_in": "r²SCAN", "starting_structure": "a calculated one from the Alexandria database"}, "ground_state": {"method": "r²SCAN", "program": "our DFT code", "energy_above_hull_meV_per_atom": 46, "magnetic_order": "ferromagnetic"}, "notes_on_the_results": {"notes": ["Within 1.5 eV of the Fermi level the density of states, per eV and atom and averaged over about 0.1 eV, is highest (1.39) at −1.05 eV. It stays above half of that from −1.53 to −0.78 eV, which reaches beyond those 1.5 eV. Within 1.5 eV of the Fermi level it is lowest (0.51) at −0.05 eV.", "The remaining notes are on the crystal's structure and ground state.", "Another structure of this formula, one from Alexandria in space group Immm, lies 23 meV per atom below the crystal."]}, "run_times": {"this_property": ["Our DFT code, r²SCAN single point with density of states (9 atoms, 250 k-points, 1,900-point k-mesh for the density of states, spin-polarised): 87 s on 16 vCPUs (Intel Xeon)."]}}